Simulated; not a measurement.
{"property": "capture of carriers at a defect's level", "host": "monoclinic HfO₂", "formula": "HfO2", "space_group": "P2_1/c", "defect": "C on a site of O next to a vacancy of O", "symbol": "C_O–v_O", "level": "(-1/-2)", "lies_on": "site 1 of O's 2 kinds (4 Hf at a mean 2.20 Å in the crystal) and site 1 of O's 2 kinds (4 Hf at a mean 2.20 Å in the crystal)", "method": "Every value is calculated by DFT, and not measured, in our plane-wave PAW DFT code. Each is under its method's name: the screened hybrid HSE06; DD-r²SCAN, which is r²SCAN with a share of 1/ε∞ = 0.22 of unscreened exact exchange; the middle-range hybrid HISS; or plain r²SCAN, whose gap is too narrow. The cell has 144 sites, on r²SCAN's lattice, with one mean-value k-point and smooth cutoffs centred on 510 eV (HSE06 and HISS) and 540 eV (DD-r²SCAN and r²SCAN). Each charge's start came from a search of many sites, shapes and spins in r²SCAN and HSE06, on an earlier build. HSE06 relaxed those starts. To find two states that a downhill path joins, one charge's structure is then given the other charge and relaxed. Each method relaxed both states at those spins, and followed each along the line through the minima, with closed shells kept unpolarised. Lower electronic states were searched for at both minima's structures, and not at the other points. The points take a looser SCF tolerance than the default, which moved a test's energy by under 0.2 meV. Where the carrier leaves its orbital on the defect, the difference of the two curves is extended as a straight line. Levels have Kumagai and Oba's correction (Phys. Rev. B 89, 195205), and count from that method's own band edges. The ions beyond the cell are added, as a second vibration that a point charge displaces, to the relaxation energies, Huang–Rhys factors, light, barriers and cross-sections. Cross-sections follow Alkauskas, Yan and Van de Walle (Phys. Rev. B 90, 075202), on each method's anharmonic curves. All take HSE06's electron–phonon coupling with the bands within 26 meV of the edge, uncorrected for the cell's charge, and a point charge's Sommerfeld factor at HSE06's harmonic mean mass. That analysis is by our own code. There is no spin–orbit coupling, dispersion term, vibrational entropy or narrowing of the gap by vibrations.", "lab_check": {"result": "This kind missed most of the marks that were set before it was compared with measurements. Only its levels passed. The figures are HSE06's, mostly for Si, Ge and GaN, and no gate oxide or silicon nitride was checked.", "levels": "Passed in HSE06 and DD-r²SCAN, and missed in the other two. 55 of 57 were found, and missed by 0.13 eV on average (10% of the gap), and by up to 0.67. DD-r²SCAN's missed by 0.13, HISS's by 0.18 and r²SCAN's by 0.28. Differences within a host missed by 0.14 eV, which is 90% of their mean size, though those over 0.2 eV had the right sign in 93% of pairs. The only three in oxides (Ga₂O₃ and ZnO) were all about 0.4 eV too shallow (34 to 71% of their depth). HSE06's gaps of GaN and AlN are 8% too narrow, and the other hybrids' 5 to 16% too wide. Oxides' gaps may be further off.", "relaxation_energies": "Missed. 20 were too large by 0.17 eV on average (53% of the measured mean), as an offset and not a factor, and the other hybrids' were larger still. In GaN about 0.07 eV of that comes from how the measured ones are defined. Changes within a host were good to 28%, and those over 0.1 eV had the right sign in 96% of pairs. Ten phonon energies were 37% too low, largely as they leave out the ions beyond the cell.", "light": "Missed. All 16 energies were too low, by 0.45 eV on average (17%; DD-r²SCAN's missed by 12% and HISS's by 11%) and by up to 1.3 in ZnO, though changes over 0.2 eV within a host all had the right sign. Ten widths in GaN were within 11% on average, but their order was unreliable.", "cross_sections": "Missed badly. 30 of 44 got a value. The 16 that release under three times their relaxation energy were off by a median factor of 10, and by up to 10⁵. The other 14 were off by a median factor of about 6,000, and by up to 10¹⁰ or more, nearly all too low, as were all 7 at attractive centres.", "barriers": "Missed. The cross-sections' own had a value for only 11, which missed by 0.02 eV on average, or as much as their size. Of the 16 classical barriers on the curves, 8 were under 0.1 eV, and the rest were 0.12 to 2.3 eV. So a high barrier or a small cross-section here doesn't show that the real capture is slow."}, "known_error": "A random sample, of 69 levels of 25 defects, was repeated in HSE06 in a cell about twice as large, at one k-point. In gaps over 2 eV the levels moved by 0.3% of the gap on average, the relaxation energies by 1.5% of their mean and the barriers by 5% of theirs. In narrower gaps those were 1.3%, 7% and 27%, the last mostly in a few cases. Cross-sections typically moved under twofold, but at worst by over 10⁵ (in Ge). By the later, fuller set of those repeats, about one in nine distances between the minima, and one in seven Huang–Rhys factors, moved by 10% or more. Searching 26 crossings in all coordinates changed their barriers by about 20% of their mean, and lowered 5 by over 0.1 eV. In a small cell, VASP's HSE06 repeated 172 sums of the two relaxation energies to 0.3% of their mean in the wider gaps, and to 0.5% in the narrower. In one more it ended in another electronic state, and was 55% higher. A barrier that rests on an extended curve is rough. Searching 61 defects again, with three times the random moves, found a lower state at 7 of their 183 stable charges (4%).", "definitions": "Q is the mass-weighted distance along the straight line from the higher charge's minimum (x = 0) to the lower's (x = 1). A charge's relaxation energy is its energy at the other's structure above its own minimum. Its phonon energy is from the cell's curvature along Q about that minimum, and its Huang–Rhys factor counts the phonons in its relaxation. A barrier on the curves is the least classical energy at which the two states meet, with the carrier at its band's edge. Tunnelling or a crossing off the line can make a real activation energy far lower, and a repulsive centre's field adds to it. Marcus's is (released − λ)²/4λ, for the mean relaxation energy λ, where the two are within twofold. A capture is inverted if it releases more than the final charge's relaxation energy. Light's energies are vertical ones, between the level and that band's edge. They're given where they lie in the gap and both charges keep the carrier on the defect, and don't show that it glows. A width is at half height, for a Gaussian. It takes one vibration along the line for all those in the cell, and so is narrower than they would give wherever soft and stiff ones both take part. A cross-section is for direct capture by many phonons alone, into one final structure, and is the coefficient over √(3kT/m), with the density-of-states mass. It leaves out capture through excited or hydrogen-like states, other vibrations, Auger capture and light, so a real one can be far larger. The carrier is taken to be in its band, though many oxides trap holes by themselves. A host's atom between the sites, with an empty site beside it, has sometimes just swung aside by about 1 Å, with its bonds whole. A small v is a vacancy.", "notes_with_values_in_HSE06_unless_they_name_another_method": ["In this host HSE06 traps a hole with no defect, about 0.11 eV from its band's edge. So a defect binds one only by as much as its level is deeper than that.", "Some of these results are doubtful; see the notes after them."], "band_gap_eV": {"HSE06": 5.72, "DD-r²SCAN": 6.58, "HISS": 6.58, "r²SCAN": 4.59}, "level_above_valence_band_eV": {"HSE06": 4.38, "DD-r²SCAN": 4.9, "HISS": 5.05, "r²SCAN": 3.63}, "distance_between_the_minima_u½Å": {"HSE06": 2.77, "DD-r²SCAN": 2.75, "HISS": 2.79, "r²SCAN": 2.69}, "longest_move_of_an_atom_Å": {"HSE06": 0.1, "DD-r²SCAN": 0.1, "HISS": 0.1, "r²SCAN": 0.1}, "part_of_each_relaxation_energy_from_ions_beyond_the_cell_eV": 0.28, "states": [{"charge": -1, "net_spin_μB": 1, "structure_in_HSE06": "One C lies on a 4-fold site of O, with 4 Hf at 2.08 to 2.20 Å and 1 O at 2.63 Å. A 4-fold site of O is empty, 2.40 Å from the C.", "relaxation_energy_eV": {"HSE06": 0.91, "DD-r²SCAN": 0.93, "HISS": 0.97, "r²SCAN": 0.85}, "phonon_energy_meV": {"HSE06": 26, "DD-r²SCAN": 26, "HISS": 27, "r²SCAN": 25}, "Huang_Rhys_factor": {"HSE06": 27.0, "DD-r²SCAN": 28.0, "HISS": 29.0, "r²SCAN": 26.0}}, {"charge": -2, "net_spin_μB": 0, "structure_in_HSE06": "One C lies on a 4-fold site of O, with 4 Hf at 2.08 to 2.15 Å and 1 O at 2.62 Å. A 4-fold site of O is empty, 2.48 Å from the C.", "relaxation_energy_eV": {"HSE06": 0.88, "DD-r²SCAN": 0.9, "HISS": 0.94, "r²SCAN": 0.81}, "phonon_energy_meV": {"HSE06": 26, "DD-r²SCAN": 27, "HISS": 27, "r²SCAN": 25}, "Huang_Rhys_factor": {"HSE06": 26.0, "DD-r²SCAN": 27.0, "HISS": 28.0, "r²SCAN": 24.0}}], "electron_capture": {"reaction": "C_O–v_O(-1) + e⁻ → C_O–v_O(-2)", "centre": "repulsive", "energy_released_eV": {"HSE06": 1.34, "DD-r²SCAN": 1.68, "HISS": 1.52, "r²SCAN": 0.96}, "barrier_on_the_curves_eV": {"HSE06": 0.07, "r²SCAN": 0.01}, "Marcus's_barrier_eV": {"HSE06": 0.06, "DD-r²SCAN": 0.16, "HISS": 0.08, "r²SCAN": 0.0}, "emitted_light_eV": {"HSE06": 0.46, "DD-r²SCAN": 0.78, "HISS": 0.58, "r²SCAN": 0.15}, "its_width_at_0_K_eV": {"DD-r²SCAN": 0.46}, "absorbed_light_that_frees_the_carrier_eV": {"HSE06": 2.25, "DD-r²SCAN": 2.6, "HISS": 2.49, "r²SCAN": 1.81}, "direct_multiphonon_cross_section_at_300_K_cm²": {"HSE06": 2.7e-17, "DD-r²SCAN": 1.8e-18, "HISS": 1.2e-17, "r²SCAN": 1.1e-16}, "its_range_among_the_hybrids_in_decades": 1.2, "in_HSE06": {"coupling_eV_per_u½Å": 0.025, "coupling_taken_at": "C_O–v_O(-2)", "Sommerfeld_factor_at_300_K": 0.009, "coefficient_at_300_K_cm³_per_s": 2.5e-10, "cross_section_cm²": {"150 K": 4.4e-18, "450 K": 6.9e-17}, "its_activation_energy_near_300_K_eV": 0.06}}, "hole_capture": {"reaction": "C_O–v_O(-2) + h⁺ → C_O–v_O(-1)", "centre": "attractive", "energy_released_eV": {"HSE06": 4.38, "DD-r²SCAN": 4.9, "HISS": 5.05, "r²SCAN": 3.63}, "barrier_rests_on_an_extended_curve_in": "HSE06, DD-r²SCAN and HISS", "barrier_on_the_curves_eV": {"HSE06": "over 2.5", "DD-r²SCAN": "over 2.5", "HISS": "over 2.5"}, "Marcus's_barrier_eV": {"HSE06": "over 2.5", "DD-r²SCAN": "over 2.5", "HISS": "over 2.5", "r²SCAN": 2.36}, "emitted_light_eV": {"HSE06": 3.47, "DD-r²SCAN": 3.98, "HISS": 4.09, "r²SCAN": 2.78}, "its_width_at_0_K_eV": {"HSE06": 0.47, "DD-r²SCAN": 0.48, "HISS": 0.48, "r²SCAN": 0.46}, "absorbed_light_that_frees_the_carrier_eV": {"HSE06": 5.25, "DD-r²SCAN": 5.8, "HISS": 5.99, "r²SCAN": 4.44}, "doubts_on_the_cross_section": "In HSE06 the capture releases over three times its relaxation energy, where one vibration gives far too little, and other routes usually take over. An attractive centre often captures much faster through its hydrogen-like states.", "direct_multiphonon_cross_section_at_300_K_cm²": {"HSE06": "under 1e-24", "DD-r²SCAN": "under 1e-24", "HISS": "under 1e-24", "r²SCAN": "under 1e-24"}, "in_HSE06": {"coupling_eV_per_u½Å": 0.0066, "coupling_taken_at": "C_O–v_O(-1)", "Sommerfeld_factor_at_300_K": 30.0}}, "agreement_between_methods": {"the_level_lies": {"in the gap's upper half": "HSE06, DD-r²SCAN, HISS and r²SCAN"}, "the_lower_barrier_on_the_curves_is": {"the electron's": "HSE06, DD-r²SCAN, HISS and r²SCAN"}, "the_electron's_capture_is": {"inverted": "HSE06, DD-r²SCAN, HISS and r²SCAN"}, "the_hole's_capture_is": {"inverted": "HSE06, DD-r²SCAN, HISS and r²SCAN"}, "range_of_λ_among_the_hybrids_as_percent_of_its_mean": 7}, "atoms_in_HSE06": {"orbital_that_takes_the_carrier": "By Löwdin's projections at x = 0.5 and one k-point, which can make like atoms differ, it has 24% on Hf4 (mostly d), 19% on Hf2 (mostly d), 16% on Hf6 (mostly d) and 13% on Hf1 (mostly d), and 2% on the half of the atoms that is furthest from the defect.", "bonds_and_near_distances_that_change_most_Å_from_-1_to_-2": ["Hf1–Hf2 3.652 → 3.485", "Hf2–Hf6 4.162 → 4.003", "Hf1–Hf6 3.573 → 3.422", "Hf6–O11 1.999 → 2.070", "Hf2–O9 2.128 → 2.194", "Hf4–O10 2.032 → 2.097", "O7–Hf1 2.218 → 2.276", "O8–Hf1 2.041 → 2.097", "Hf5–C1 2.201 → 2.146"], "shortest_distances_between_a_vacancy's_neighbours_Å": ["Hf–Hf 3.50 → 3.37 (3.41 in the perfect crystal)", "Hf–Hf 3.50 → 3.38 (3.44 in the perfect crystal)", "Hf–Hf 3.55 → 3.42 (3.46 in the perfect crystal)", "Hf–Hf 3.57 → 3.42 (3.44 in the perfect crystal)", "Hf–Hf 3.65 → 3.48 (3.56 in the perfect crystal)", "Hf–Hf 4.16 → 4.00 (4.02 in the perfect crystal)"], "columns": "atom | place at x = 0, in Å from the defect's middle | move to x = 1, in Å | moments at x = 0 and 1, in μB | Bader charges likewise", "nearest_atoms": ["C1 | 0.24 -1.17 0.07 | 0.01 -0.08 0.03 | 0.05 0.00 | -2.07 -2.03", "Hf1 | 0.94 0.06 1.60 | -0.05 0.05 -0.07 | 0.10 0.00 | 2.55 2.46", "Hf2 | -0.88 -0.36 -1.54 | 0.04 0.05 0.08 | 0.17 0.00 | 2.50 2.42", "Hf3 | -1.27 -2.37 1.06 | 0.00 -0.01 0.01 | 0.02 0.00 | 2.64 2.62", "Hf4 | 1.37 2.28 -1.07 | -0.05 -0.03 0.03 | 0.24 0.00 | 2.40 2.05", "Hf5 | 1.29 -2.78 -1.01 | -0.01 -0.01 0.01 | 0.02 0.00 | 2.66 2.64", "Hf6 | -1.35 2.77 1.16 | 0.05 -0.06 -0.04 | 0.17 0.00 | 2.63 2.54", "O1 | 2.01 1.64 0.82 | 0.07 -0.01 0.01 | 0.03 0.00 | -1.40 -1.39", "O2 | -0.64 1.26 2.47 | -0.03 -0.01 0.04 | 0.01 0.00 | -1.44 -1.43", "O3 | 0.20 1.25 -2.63 | 0.01 0.01 -0.02 | 0.02 0.00 | -1.44 -1.43", "O4 | -2.17 -1.78 -0.80 | 0.00 0.03 0.02 | 0.00 0.00 | -1.35 -1.36", "O5 | 0.24 3.80 0.16 | 0.01 0.04 -0.01 | 0.03 0.00 | -1.43 -1.43", "O6 | 0.70 -1.43 -2.60 | 0.01 0.01 0.02 | 0.00 0.00 | -1.41 -1.41", "O7 | -0.19 -1.41 2.83 | -0.01 0.00 0.01 | 0.00 0.00 | -1.41 -1.40", "O8 | 2.68 -0.96 1.88 | -0.01 0.02 -0.03 | 0.00 0.00 | -1.36 -1.36", "O9 | -1.66 -1.01 -3.42 | 0.02 0.02 0.02 | 0.00 0.00 | -1.36 -1.36", "O10 | 3.06 3.38 -0.77 | -0.01 0.02 0.02 | 0.01 0.00 | -1.35 -1.36", "O11 | -2.51 4.24 1.86 | 0.02 0.00 -0.02 | 0.01 0.00 | -1.35 -1.36"]}, "curves_in_HSE06": {"columns": "x | Q in u½Å | the cell's energy in eV above its own minimum, of C_O–v_O(-1) | of C_O–v_O(-2). Brackets mark a point that the curve leaves out, as one charge's electrons are changing their state there or before it, and a dash one that wasn't obtained.", "points": ["-2.11 | -5.84 | 2.536 | –", "-1.53 | -4.24 | 1.391 | (3.178)", "-0.99 | -2.75 | 0.596 | 2.167", "-0.48 | -1.32 | 0.138 | 1.253", "0.00 | 0.00 | 0.000 | 0.595", "0.25 | 0.69 | 0.038 | 0.340", "0.50 | 1.38 | 0.154 | 0.153", "0.75 | 2.08 | 0.348 | 0.039", "1.00 | 2.77 | 0.621 | 0.000", "1.48 | 4.09 | 1.364 | 0.145", "1.97 | 5.44 | 2.424 | 0.607", "2.46 | 6.80 | 3.780 | 1.407", "2.96 | 8.20 | (5.268) | 2.607"]}, "host_crystal": {"primitive_cell_Å": ["5.1136 0.0000 -0.0068", "0.0000 5.1816 0.0000", "-0.8647 0.0000 5.2237"], "supercell_matrix": [[-1, 2, -1], [1, 2, 1], [2, -1, -1]], "nearest_image_Å": 12.4, "means_over_directions_in_r²SCAN": {"optical_permittivity": 4.55, "static_permittivity": 17.6, "mean_longitudinal_optical_phonon_meV": 83}, "masses_of_one_band_and_valley_in_HSE06": {"electron": {"density_of_states": 1.6, "harmonic_mean": 1.3}, "hole": {"density_of_states": 3.1, "harmonic_mean": 2.7}}}, "notes_on_the_results": {"notes_with_values_in_HSE06_unless_they_name_another_method": ["This C_O–v_O(-1) lies 0.47 eV above the lowest that was found at that charge, which lies on site 1 of O's 2 kinds (4 Hf at a mean 2.20 Å in the crystal) and site 2 of O's 2 kinds (3 Hf at a mean 2.08 Å in the crystal). The level between the two charges' lowest states, which needs a change of site, is at 4.85 eV from the valence band's edge."]}, "run_times": ["HSE06 relaxation and search for lower electronic states in our DFT code, 4 runs (143 atoms): 29 to 33 s each on one H100.", "HSE06 in our DFT code: both charges' relaxations, the points of both curves, and the searches for lower electronic states (143 atoms): 233 s on one H100.", "HSE06 relaxation of the perfect supercell, and band edges in the primitive cell, in our DFT code (144 atoms): 19 s on one H200.", "HSE06 electron–phonon couplings with the band edges in our DFT code (143 atoms): 162 s on one H100.", "DD-r²SCAN in our DFT code: both charges' relaxations, the points of both curves, and the searches for lower electronic states (143 atoms): 296 s on one H100.", "DD-r²SCAN relaxation of the perfect supercell, and band edges in the primitive cell, in our DFT code (144 atoms): 17 s on one H200.", "HISS in our DFT code: both charges' relaxations, the points of both curves, and the searches for lower electronic states (143 atoms): 291 s on one H100.", "HISS relaxation of the perfect supercell, and band edges in the primitive cell, in our DFT code (144 atoms): 49 s on one H200.", "r²SCAN in our DFT code: both charges' relaxations, the points of both curves, and the searches for lower electronic states (143 atoms): 1,619 s on 32 vCPUs (AMD EPYC 9755).", "r²SCAN relaxation of the perfect supercell, and band edges in the primitive cell, in our DFT code (144 atoms): 20 s on 32 vCPUs (AMD EPYC)."]}